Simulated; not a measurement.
{"material": "amorphous Zr₆₉Si₃₁ oxide", "family": "amorphous high-κ oxides", "design": {"base": "Zr", "second": "Si", "second_percent": 31, "third": null, "third_percent": 0, "fourth": null, "fourth_percent": 0, "nitrogen": 0}, "nominal_atomic_percent": {"O": 66.67, "Si": 10.33, "Zr": 23.0}, "method": "One cell of this glass, which learned potentials quenched from the melt and DFT then relaxed. One cell's values scatter about the glass's. Springs kept the hot anions from pairing. So fast a quench leaves more disorder than a real glass has, and the composition may really crystallise or unmix. VASP then calculated the cells in r²SCAN+rVV10 at one k-point, without spin. A cell counts as relaxed if no force is over 0.15 eV/Å. A learned potential proposes how the ions follow a strain or a field, and directions in which it slides are pinned. That can leave one cell's modulus a fifth too high. The moduli are Voigt's averages, an upper bound. Neighbours are counted within 1.32 times the cation's usual distance to its three nearest anions, and their means are over the cations. The mean bond length averages each kind of bond's median. The formation energy is from the elements' crystals and molecules, whose runs had their own cutoff and k-meshes, with no correction. The electrons' responses are plain r²SCAN's. The spectrum is of independent electrons on a finer mesh, with the empty bands raised by HSE06's shift. Tauc's line is fitted where α is 30,000 to 200,000 per cm, and no gap is given where it ends well below the cells' lowest transitions. The index is at 633 nm, from ε∞ in a finite field, with that spectrum's dispersion.", "check_against_measurements": {"summary": "Against measurements on dense films and bulk glasses of oxides and oxynitrides, this method's mean error, and its root-mean-square error in a change, were: density 1% low and 5% (45 cases); Young's modulus 18% low and 21% (29 cases); index 1% high and 3% (34 cases); dielectric constant κ 3% low and 37% (76 cases); Tauc gap 13% low and 23% (31 cases, and 1 with no value). Over amorphous materials of all sorts, they were 1% high and 2% for 50 bond lengths, and 1% high and 13% for 53 coordination numbers. No formation energy or thermal conductivity was compared.", "properties": {"density": {"bar": "met", "least_change_taken_as_resolved": "12%"}, "Young's modulus": {"bar": "missed, with an error in a change of 21% (23% among films), against a bar of 11% and 64% for predicting no change", "least_change_taken_as_resolved": "26%"}, "refractive index": {"bar": "missed, with an error in a change of 4.1% among films, against a bar of 3.5% and 19% for predicting no change", "least_change_taken_as_resolved": "7%"}, "dielectric constant κ": {"bar": "missed, with an error in a change of 37% (45% among films), against a bar of 15% and 90% for predicting no change", "least_change_taken_as_resolved": "57%"}, "Tauc gap": {"bar": "missed, with an error in a change of 23%, against a bar of 9% and 39% for predicting no change", "least_change_taken_as_resolved": "26%"}, "mean bond length": {"bar": "missed, with an error in a change of 2.7% among films, against a bar of 2% and 22% for predicting no change", "least_change_taken_as_resolved": "4%"}, "mean coordination number": {"bar": "missed, with an error in a change of 13% (15% among films), against a bar of 10% and 69% for predicting no change", "least_change_taken_as_resolved": "17%"}}}, "known_limit": "In the comparison with measurements, five of nine films with much La or Zr had a calculated κ of 1.6 to 1.8 times the measured one, though two of LaLuO₃ had a third too little. So a rise in κ that comes from adding either may not be real.", "atoms_in_the_cell": {"O": 68, "Si": 11, "Zr": 23}, "density_g_per_cm3": 4.436, "youngs_modulus_gpa": 101.238, "mean_coordination": 5.559, "mean_bond_length_angstrom": 2.005, "formation_energy_ev_per_atom": -3.409, "bulk_modulus_gpa": 83.38, "shear_modulus_gpa": 39.008, "failures": [], "structure_from_the_learned_potential": {"cubic_cell_side_angstrom": 10.926, "positions_angstrom": {"O": [[5.959, 2.404, 5.385], [4.979, 6.196, 7.222], [10.302, 0.733, 6.073], [5.947, 8.849, 4.122], [1.857, 4.783, 10.644], [9.565, 7.271, 8.282], [5.403, 7.697, 1.6], [2.444, 3.206, 4.836], [9.574, 5.744, 6.224], [10.377, 1.519, 8.746], [3.914, 2.991, 10.574], [2.277, 7.731, 6.639], [6.738, 9.858, 1.648], [4.286, 5.517, 9.806], [1.793, 0.316, 1.869], [5.219, 5.836, 4.062], [7.197, 0.399, 3.919], [6.882, 5.911, 0.441], [2.269, 1.746, 8.744], [2.958, 8.88, 1.854], [1.879, 10.032, 7.88], [9.845, 3.14, 10.665], [3.681, 2.946, 6.657], [10.414, 4.594, 8.54], [3.651, 7.925, 4.506], [3.19, 8.022, 9.13], [0.627, 8.211, 9.487], [7.259, 3.733, 10.178], [10.047, 0.295, 0.218], [7.226, 1.787, 1.381], [1.969, 0.587, 5.583], [1.436, 2.143, 0.087], [4.878, 8.864, 6.775], [5.849, 3.571, 7.886], [8.047, 1.087, 9.618], [2.116, 10.037, 10.526], [4.358, 0.525, 6.983], [8.07, 5.08, 8.234], [2.021, 5.401, 3.395], [1.655, 2.887, 2.423], [8.307, 7.862, 2.222], [7.107, 4.783, 5.795], [4.506, 2.214, 3.097], [9.739, 5.698, 0.885], [6.85, 4.184, 2.41], [3.926, 4.777, 1.426], [8.447, 2.648, 4.41], [4.005, 10.646, 4.261], [7.275, 10.668, 6.919], [8.838, 5.192, 3.842], [7.588, 7.243, 5.106], [6.568, 9.684, 9.953], [9.233, 9.88, 4.723], [8.031, 2.521, 6.989], [9.6, 3.291, 2.228], [9.132, 8.178, 10.737], [2.551, 4.338, 8.226], [10.406, 0.858, 3.052], [2.136, 5.396, 6.113], [0.406, 8.968, 1.436], [0.939, 2.964, 6.974], [5.287, 0.844, 9.376], [4.539, 0.311, 1.21], [0.067, 3.782, 4.341], [6.668, 7.342, 9.273], [0.008, 7.132, 3.642], [1.409, 9.124, 4.676], [9.666, 9.916, 8.83]], "Si": [[9.504, 3.702, 3.785], [6.692, 3.378, 6.498], [1.988, 9.072, 9.227], [9.522, 0.391, 9.644], [2.265, 3.816, 6.524], [8.279, 5.797, 5.236], [3.441, 4.591, 10.835], [9.499, 5.741, 7.837], [9.955, 8.394, 9.371], [1.782, 9.741, 1.175], [1.557, 3.91, 3.667]], "Zr": [[10.807, 1.794, 1.329], [6.272, 5.485, 9.226], [8.302, 0.801, 5.603], [1.759, 6.984, 4.664], [3.075, 9.56, 5.922], [5.45, 7.234, 5.42], [1.02, 3.406, 9.424], [10.209, 7.354, 1.848], [3.151, 6.383, 7.905], [7.735, 9.265, 3.534], [4.66, 9.49, 2.6], [0.984, 0.955, 7.364], [8.668, 3.071, 8.945], [6.607, 2.297, 3.177], [0.2, 10.687, 4.45], [7.066, 8.058, 0.257], [5.768, 10.195, 8.004], [3.124, 1.836, 1.358], [8.349, 4.331, 0.903], [4.183, 2.259, 8.505], [3.93, 1.628, 5.051], [6.375, 0.434, 0.182], [5.476, 5.744, 2.15]]}}, "structure_relaxed_by_dft": {"cubic_cell_side_angstrom": 10.937, "positions_angstrom": {"O": [[5.955, 2.417, 5.376], [4.979, 6.196, 7.231], [10.332, 0.684, 6.087], [5.982, 8.833, 4.077], [1.859, 4.782, 10.639], [9.595, 7.273, 8.275], [5.395, 7.729, 1.561], [2.417, 3.183, 4.847], [9.596, 5.721, 6.231], [10.385, 1.513, 8.774], [3.901, 2.986, 10.595], [2.301, 7.729, 6.66], [6.759, 9.895, 1.616], [4.297, 5.501, 9.808], [1.785, 0.322, 1.897], [5.259, 5.861, 4.057], [7.207, 0.442, 3.901], [6.885, 5.926, 0.423], [2.272, 1.717, 8.763], [2.911, 8.866, 1.9], [1.9, 10.017, 7.919], [9.832, 3.148, 10.672], [3.687, 2.939, 6.654], [10.449, 4.594, 8.541], [3.679, 7.948, 4.526], [3.201, 8.001, 9.164], [0.638, 8.181, 9.516], [7.241, 3.727, 10.175], [10.004, 0.31, 0.258], [7.192, 1.811, 1.372], [1.982, 0.566, 5.608], [1.422, 2.127, 0.086], [4.92, 8.883, 6.774], [5.854, 3.566, 7.888], [8.047, 1.083, 9.62], [2.085, 10.017, 10.574], [4.369, 0.529, 6.991], [8.096, 5.078, 8.256], [2.076, 5.407, 3.423], [1.654, 2.91, 2.41], [8.292, 7.858, 2.223], [7.117, 4.782, 5.812], [4.494, 2.215, 3.1], [9.742, 5.708, 0.878], [6.855, 4.207, 2.398], [3.937, 4.795, 1.428], [8.45, 2.682, 4.415], [4.014, 10.647, 4.263], [7.308, 10.722, 6.889], [8.827, 5.229, 3.846], [7.594, 7.255, 5.211], [6.603, 9.708, 9.936], [9.267, 9.914, 4.638], [8.044, 2.521, 6.985], [9.589, 3.326, 2.222], [9.142, 8.181, 10.74], [2.574, 4.298, 8.243], [10.439, 0.957, 3.1], [2.124, 5.385, 6.149], [0.34, 9.043, 1.526], [0.941, 2.928, 6.995], [5.288, 0.847, 9.377], [4.52, 0.288, 1.213], [0.064, 3.834, 4.325], [6.699, 7.35, 9.263], [0.034, 7.106, 3.641], [1.425, 9.121, 4.703], [9.717, 9.925, 8.855]], "Si": [[9.504, 3.74, 3.782], [6.695, 3.375, 6.498], [1.998, 9.054, 9.265], [9.527, 0.388, 9.672], [2.26, 3.796, 6.533], [8.285, 5.807, 5.263], [3.444, 4.594, 10.851], [9.526, 5.734, 7.845], [9.978, 8.387, 9.38], [1.747, 9.751, 1.219], [1.565, 3.92, 3.666]], "Zr": [[10.796, 1.825, 1.339], [6.279, 5.492, 9.216], [8.353, 0.829, 5.58], [1.784, 6.991, 4.679], [3.091, 9.564, 5.943], [5.486, 7.249, 5.436], [1.017, 3.39, 9.432], [10.2, 7.357, 1.868], [3.154, 6.362, 7.927], [7.738, 9.355, 3.457], [4.637, 9.487, 2.599], [0.982, 0.917, 7.389], [8.663, 3.06, 8.949], [6.589, 2.33, 3.175], [0.225, 10.688, 4.425], [7.078, 8.075, 0.232], [5.809, 10.222, 7.989], [3.122, 1.827, 1.357], [8.342, 4.349, 0.884], [4.173, 2.264, 8.515], [3.922, 1.619, 5.055], [6.371, 0.444, 0.167], [5.489, 5.777, 2.14]]}}, "run_times": ["melt and quench on the learned potential PET-MAD-S 1.6 (with VASP's single points, to correct its pressure), 6 runs (99 to 102 atoms): 3,960 to 11,798 s each on 4 vCPUs (AMD EPYC, Intel Xeon).", "r²SCAN+rVV10 relaxation in VASP, 6 runs (99 to 102 atoms): 288 to 762 s each on 16 vCPUs (AMD EPYC, Intel Xeon).", "r²SCAN response to a field in VASP, 4 runs (99 to 102 atoms): 1,722 to 2,469 s each on 16 vCPUs (AMD EPYC).", "r²SCAN+rVV10 force constants in VASP, 4 runs (99 to 102 atoms): 417 to 698 s each on 16 vCPUs (AMD EPYC, Intel Xeon).", "r²SCAN+rVV10 elastic constants in VASP, 6 runs (99 to 102 atoms): 712 to 1,103 s each on 16 vCPUs (AMD EPYC).", "HSE06 levels in VASP, 4 runs (99 to 102 atoms): 125 to 308 s each on 16 vCPUs (AMD EPYC, Intel Xeon).", "r²SCAN optical spectrum in VASP, 4 runs (99 to 102 atoms): 603 to 922 s each on 16 vCPUs (AMD EPYC)."]}